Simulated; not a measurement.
{"formula": "Ba2Au5Al5", "space_group": "Amm2", "property": "relaxed structure and formation energy", "method": {"name": "r²SCAN", "program": "our DFT code", "known_error": "On alloys and other crystals with few anions or none in our tests, it missed measured formation enthalpies by 0.05 eV per atom and volumes by 1.5% on average. Its competing phases and elements may have used any of our builds. Put on one zero, their energies agreed within 0.13 meV per atom in nine of ten, but about one magnetic run in fifty ended in another state."}, "notes": ["A learned potential took the relaxation's first steps, and DFT finished it. No distortion of lower symmetry was looked for, except any that an order of spins or orbitals brings, so the crystal may be unstable against one.", "The values with spin–orbit coupling rest on a further run, with no atom moved. All the others leave it out. In our tests on six compounds, our DFT code and VASP differed by 0.01 eV per atom on average in the coupling's effect on the formation energy.", "The hull is built from a list of measured and predicted phases of these elements, in the same method. Most of those were relaxed by a learned potential and then loosely by DFT, which in a few left the potential's cell as it was.", "In our tests the cohesive energies of 22 transition metals missed by 0.4 eV per atom on average, and a compound carries its elements' errors in proportion.", "The states at the Fermi level are averaged over about 0.1 eV.", "A label such as Ba1 counts that element's sites, in the structure's order.", "The formation energy is relative to bcc Ba, fcc Au and fcc Al.", "Our list of phases has no other structure of this formula, so none was compared."], "values": {"formation_energy_eV_per_atom": -0.686, "energy_above_hull_meV_per_atom": 0, "cohesive_energy_eV_per_atom": 3.95, "band_gap_eV": 0.0, "states_at_fermi_level_per_eV_per_atom": 0.31, "unenhanced_sommerfeld_coefficient_mJ_per_K2_per_mol_of_atoms": 0.73, "density_g_per_cm3": 9.0, "volume_Å3_per_atom": 21.44, "magnetic_order": "none", "formation_energy_with_spin_orbit_eV_per_atom": -0.708, "band_gap_with_spin_orbit_eV": 0.0, "states_at_fermi_level_with_spin_orbit_per_eV_per_atom": 0.31, "dimensions_of_bonding": 3, "is_polar": true, "nearest_neighbours_Å": {"Au–Al": 2.55, "Ba–Au": 3.39}, "neighbours": {"Ba1": "9 Au at 3.39 to 3.71 Å, 6 Al (2 at 3.50 and 4 at 3.77 Å) and 2 Ba at 3.91 Å", "Ba2": "10 Au at 3.52 to 3.95 Å, 9 Al (1 at 3.52, 4 at 3.74 and 4 at 3.89 Å) and 2 Ba at 3.91 Å", "Au1": "6 Al (4 at 2.65 and 2 at 3.05 Å), 2 Au at 2.92 Å and 3 Ba (1 at 3.39 and 2 at 3.58 Å)", "Au2": "4 Al (2 at 2.55 and 2 at 2.76 Å), 3 Au (1 at 2.92 and 2 at 3.11 Å) and 4 Ba (2 at 3.52, 1 at 3.57 and 1 at 3.71 Å)", "Au3": "5 Al (2 at 2.58, 1 at 2.59 and 2 at 2.77 Å), 2 Au at 3.11 Å and 4 Ba (3 at 3.53 and 1 at 3.95 Å)", "Al1": "4 Au (2 at 2.59 and 2 at 3.05 Å), 4 Al at 2.76 Å and 3 Ba (2 at 3.50 and 1 at 3.52 Å)", "Al2": "5 Au at 2.55 to 2.77 Å, 3 Al (2 at 2.76 and 1 at 2.79 Å) and 4 Ba at 3.74 to 3.97 Å"}, "lowest_mixture_of_other_formulas": [{"formula": "BaAu2Al2", "space_group": "C2/c", "share_of_atoms": 0.625, "formation_energy_eV_per_atom": -0.689, "structure_is_by_analogy": true}, {"formula": "BaAu3Al2", "space_group": "Pnma", "share_of_atoms": 0.25, "formation_energy_eV_per_atom": -0.714, "structure_is_by_analogy": true}, {"formula": "AuAl2", "space_group": "Fm-3m", "share_of_atoms": 0.125, "formation_energy_eV_per_atom": -0.483, "structure_is_from": "the Materials Project"}], "energy_above_that_mixture_meV_per_atom": -16}, "structure": {"cell": {"a": 5.553, "b": 11.03, "c": 8.402}, "sites": [["Ba", "2a", 0, 0, 0], ["Ba", "2b", 0.5, 0, 0.3276], ["Au", "2a", 0, 0, 0.596], ["Au", "4d", 0, 0.1942, 0.3598], ["Au", "4e", 0.5, 0.1897, 0.9289], ["Al", "2b", 0.5, 0, 0.7469], ["Al", "8f", 0.2489, 0.2016, 0.6446]], "relaxed_in": "r²SCAN", "before_relaxation": {"source": "a calculated one, made by putting other elements into a structure from the Materials Project or the Crystallography Open Database and relaxing it with the learned potential PET-OMat", "space_group": "Amm2", "cell": {"a": 5.575, "b": 11.165, "c": 8.439}, "sites": [["Ba", "2a", 0, 0, 0], ["Ba", "2b", 0.5, 0, 0.3239], ["Au", "2a", 0, 0, 0.5969], ["Au", "4d", 0, 0.1928, 0.3619], ["Au", "4e", 0.5, 0.1873, 0.9313], ["Al", "2b", 0.5, 0, 0.7455], ["Al", "8f", 0.2495, 0.2022, 0.6461]]}}, "notes_on_the_results": {"notes": ["The relaxed crystal is itself among the listed phases, one built by analogy with a form of Ba₂Ag₅Al₅.", "No lower state came from starting with parallel spins."]}, "run_times": {"relaxation_and_ground_state": ["Our DFT code, r²SCAN single point, 2 runs (12 atoms): 17 s (175 k-points, light settings) and 21 s (36 k-points, spin-polarised) on 4 vCPUs (AMD EPYC).", "Our DFT code, r²SCAN single point, 3 runs (12 atoms): from 10 s to 12 s (both of those: 175 k-points, spin-polarised, light settings) on 16 vCPUs (AMD EPYC), summing to 34 s.", "Our DFT code, r²SCAN relaxation (12 atoms, 180 k-points, 6 steps): 18 s on 16 vCPUs (AMD EPYC).", "Our DFT code, r²SCAN single point with band energies (12 atoms, 192 k-points, bands at 144 k-points): 24 s on 16 vCPUs (AMD EPYC).", "Our DFT code, r²SCAN single point with density of states (12 atoms, 90 k-points, 720-point k-mesh for the density of states): 17 s on 16 vCPUs (AMD EPYC).", "Our DFT code, r²SCAN+SOC single point with density of states (12 atoms, 90 k-points, 720-point k-mesh for the density of states): 48 s on 16 vCPUs (AMD EPYC).", "Together these used 40 vCPU-minutes."]}}